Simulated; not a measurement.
{"formula": "Ni2VGa", "space_group": "P4/mmm", "property": "optical response and colour of a metal", "method": {"name": "r²SCAN", "program": "dft", "known_error": "In our tests on 21 metals, its reflectance near 633 nm missed the measured one by 4 percentage points in the median, but by 19 to 28 in copper, TiN and AuAl₂, and in an earlier test by 38 in VN."}, "notes": ["The spectrum is that of independent particles, without local fields or spin–orbit coupling. The free electrons' damping isn't calculated, but taken as 0.1 eV. The transitions between bands are smeared by 0.1 eV, and their lifetimes, which would smooth peaks and dips, are left out.", "A reflectance is a flat surface's at normal incidence, and the colour is that of its mirror reflection in daylight. They and ε are means over polarisations. The film is free-standing and has that mean ε, and the sunlight is AM1.5G. The sphere is far smaller than the wavelength, and a value for a range is a mean over photon energy.", "These are the figures of the magnetic order that is given, and can change much with that order. The plasma energy and colour can be far off if the moments are false.", "The lowest plasmon is taken as the first energy at which ε₁ rises through zero with an ε₂ under 2, or under 5 if that zero is sharp. The strongest peak of energy loss can lie far higher. Over 8 eV ε₁ often grazes zero, so the plasmon can be many eV wide, and another zero could have counted. Its energy hasn't been tested against measurement.", "The remaining notes are on the crystal's structure and ground state.", "r²SCAN can give a metal moments that are too large, or that the real one lacks, and can choose the wrong order."], "caution": "The crystal's structure or ground state is in some doubt; see the notes after the results.", "values": {"unscreened_plasma_energy_of_free_electrons_eV": 4.42, "least_unscreened_plasma_energy_over_polarisations_eV": 4.22, "polarisation_of_plasmon_and_onset": "along c", "lowest_plasmon_eV": 14.6, "interband_onset_eV": null, "reflectance_percent": {"450 nm": 52, "550 nm": 54, "633 nm": 53, "650 nm": 53}, "permittivity_at_633_nm": {"ε1": 3.3, "ε2": 21}, "interband_ε2": {"0.5 eV": 49, "0.75 eV": 38, "1 eV": 30, "1.25 eV": 32, "1.5 eV": 25, "2 eV": 21, "3 eV": 16, "5 eV": 8.9}, "colour_CIELAB": {"L*": 78, "a*": -1, "b*": 2, "C*": 2}, "sunlight_absorbed_by_an_opaque_piece_percent": 42, "daylight_through_a_10_nm_film_percent": 20, "width_of_hyperbolic_range_eV": 0.0, "absorption_of_a_small_sphere_in_water_um2_per_um3": {"400 to 700 nm": 13, "700 to 1350 nm": 5.0}, "mean_interband_ε2_from_800_to_2500_nm": 34}, "structure": {"cell": {"a": 2.703, "c": 6.59}, "sites": [["Ni", "2g", 0, 0, 0.2588], ["V", "1c", 0.5, 0.5, 0], ["Ga", "1d", 0.5, 0.5, 0.5]], "relaxed_in": "r²SCAN", "starting_structure": "a calculated one from the Alexandria database"}, "ground_state": {"method": "r²SCAN", "program": "dft", "energy_above_hull_meV_per_atom": 55, "magnetic_order": "ferromagnetic"}, "notes_on_the_results": {"notes": ["The free electrons' plasma energy is 4.42 eV (4.2 across c and 4.8 along c). The plasmon is given for light polarised along c, where the crystal conducts best. That polarisation's ε₁ first rises through zero at 1.93 eV, but with an ε₂ of 23 that is too damped to count as a plasmon. The lowest zero that is sharp, or has little loss, is the plasmon at 14.60 eV.", "Up to 8 eV, the mean ε₂ of the transitions between bands has a local peak of 10 at 6.0 eV. For light polarised along c, the ε₂ of the transitions between bands is already over 1 at 0.3 eV, the lowest energy that is looked at, so no onset is given. A clear window, in which it stays under 1 just above the plasmon, is looked for only where the plasmon lies under 5 eV.", "At 633 nm, depending on the polarisation, it reflects 51% across c and 56% along c, a contrast of 5 points.", "The absorption of a small sphere of it in water has no strong, clear peak between 0.5 and 5 eV, but rises to 59 μm² per μm³ by 5 eV. The sphere's plasmon needs ε₁ near −3.5 and a small ε₂.", "From 2.72 eV to 3.89 eV, ε₁ is negative for one polarisation and positive for another, and that is the widest of several such stretches. But to count as hyperbolic it has to be larger in size than ε₂ in both, and no such range is 0.05 eV wide. Within that stretch it comes nearest at 3.60 eV, where ε is 2.0 + 15i across c and −4.4 + 15i along c.", "The remaining notes are on the crystal's structure and ground state.", "Another structure of this formula, one built by analogy with a form of Ni₂MnGa, in space group I4/mmm, lies 44 meV per atom below the crystal.", "Another structure of this formula, a measured one (COD 1522462) in space group Fm-3m, lies 40 meV per atom below the crystal."]}, "run_times": {"this_property": ["r²SCAN single point with independent-particle optics (4 atoms, 4,332 k-points, 2,166-point k-mesh for the optics, 65 bands, k·p interpolation between the k-points, spin-polarised): 2.4 min on 4 vCPUs (Intel Xeon)."]}}